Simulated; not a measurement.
{"formula": "RbMgScO3", "space_group": "Cmcm", "property": "effective masses", "method": {"name": "r²SCAN without spin–orbit coupling or phonons, as the bare bands' conductivity masses, averaged over each edge's carriers at 300 K", "program": "The DFT code and BoltzTraP2 26.3.1", "known_error": "In our tests against HSE06 with spin–orbit coupling, r²SCAN's mean masses were 8% off for the electrons of 12 semiconductors and 13% off for the holes of nine, which were mostly too light."}, "notes": ["A carrier's mass is the harmonic mean over directions.", "The distance to the next band is the least at one k-point, among the states within 0.1 eV of the edge.", "A density-of-states mass gives the effective density of states at 300 K, and can lie under the conductivity mass where a band isn't parabolic.", "Coordinates of k are in the reciprocal axes of the conventional cell.", "The remaining notes are on the crystal's structure and ground state.", "The gap in r²SCAN is typically 20 to 30% too narrow, by our tests."], "structure": {"cell": {"a": 5.64, "b": 10.573, "c": 5.658}, "sites": [["Rb", "4c", 0, 0.2458, 0.25], ["Mg", "4c", 0, 0.9354, 0.25], ["Sc", "4c", 0, 0.5659, 0.25], ["O", "4c", 0, 0.748, 0.25], ["O", "8e", 0.2507, 0, 0]], "relaxed_in": "r²SCAN", "starting_structure": "a calculated one from the Alexandria database"}, "values": {"electron_mass_mₑ": 1.1, "electron_masses_by_direction_mₑ": {"along c": 0.89, "along a": 0.91, "along b": 1.6}, "electron_density_of_states_mass_mₑ": 0.93, "effective_density_of_conduction_states_at_300_K_per_cm3": 2.3e+19, "conduction_bottom_at": "Γ", "distance_to_the_next_conduction_band_eV": 0.34, "hole_mass_mₑ": 1.8, "hole_masses_by_direction_mₑ": {"along c": 1.2, "along a": 2.2, "along b": 2.4}, "hole_density_of_states_mass_mₑ": 3.4, "effective_density_of_valence_states_at_300_K_per_cm3": 1.6e+20, "valence_top_at": "zone-boundary point k = (0, 1, 0)", "distance_to_the_next_valence_band_eV": 0.04}, "ground_state": {"method": "r²SCAN", "program": "dft", "energy_above_hull_meV_per_atom": 33, "magnetic_order": "none"}, "run_times": {"this_property": ["r²SCAN single point with band energies (12 atoms, 72 k-points, bands at 70 k-points): 18 s on 4 vCPUs (Intel Xeon).", "r²SCAN single point with band energies, 4 runs (12 atoms, 72 k-points): from 5 s (bands at 320 k-points) to 22 s (bands at 278 k-points) on 16 vCPUs, summing to 45 s.", "BoltzTraP2, band interpolation and Boltzmann transport (12 atoms, 6 bands, 573 irreducible k-points): 6 s on 4 vCPUs (AMD EPYC).", "Together these used 14 vCPU-minutes."]}}